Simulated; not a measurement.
{"material": "amorphous Al₀.₆Si₀.₄O₁.₀₃N₀.₄₄ on GaN", "family": "amorphous insulators on GaN and silicon carbide", "design": {"channel": "GaN", "host": "Al", "guest": "Si", "share": 0.4, "nitrogen": 0.3}, "what": "one cell of amorphous Al₀.₆Si₀.₄O₁.₀₃N₀.₄₄", "formula": "Al30N22O52Si20", "method": "Quenched from the melt with the learned potential PET-MAD, which also gave the vibrations, and relaxed with its cell in r²SCAN (our DFT code). The gap with vibrations is from one snapshot, so its difference from the gap at rest is noisy. A gap is at Γ. It passes over one filled level for every 20 anions, and up to as many empty ones that are spread over fewer than ten atoms. The optical permittivity is from r²SCAN in VASP.", "check_against_measurements": {"summary": "Barriers for holes were compared with 18 photoemission values from three groups, mostly of simple oxides on GaN. A change of insulator within one group's values was 0.63 eV off, against 1.03 eV for predicting no change, but among the metal oxides alone it was hardly better than predicting no change. Barriers for electrons failed the same check (1.6 eV off, no better than no change), and oxynitrides, the interface's own dipole and the other properties are unchecked.", "properties": {"barrier for holes": {"bar": "missed, with an error in a change of 0.63 eV, where 0.5 was allowed and predicting no change gives 1.03", "least_change_taken_as_resolved": "0.65 eV"}}, "failed": {"barrier for electrons": "an error in a change of 1.63 eV, against a bar of 0.50 and 1.60 for predicting no change"}}, "known_limit": "Against 12 measured cases on GaN and SiC, ten of this method's conduction edges were within about 0.8 eV, as often high as low. MgO's was about 3 eV too low, and that of an oxide of Al and Ti 1.5 eV too high. So a change in the barrier for electrons between insulators was no better than predicting none.", "caveats": ["By our own rule, a cell is partly crystallised if its cations' strongest Bragg peak is over half a perfect crystal's. Glassy ones have 0.15 to 0.4 of it, and some lie between.", "The hybrid's gaps of these glasses can miss those of real films by about 2 eV either way. Silica's is 9.9 eV against a measured 8.9 (Afanas'ev and Stesmans, 2000), and MgO's barriers on GaN are 2.3 eV for holes and 0.1 for electrons, against a measured 1.2 and 2.8 (Supardan and colleagues, 2019)."], "quench_ps": 13.8, "partly_crystallised": false, "density_g_cm3": 2.585, "optical_permittivity_zz": 2.737, "gap_ev": {"r2scan": 3.764, "hse06": 4.691, "dielectric_dependent_pbe0": 6.475, "dielectric_dependent_pbe0_with_vibrations": 6.223}, "cations": {"Al": {"anions_around": 4.2, "median_bond_angstrom": 1.833}, "Si": {"anions_around": 3.95, "median_bond_angstrom": 1.67}}, "largest_force_left_ev_angstrom": 0.031, "structure_from_learned_potential": {"lattice_angstrom": [[11.764, 0.0, 0.0], [0.0, 11.764, 0.0], [0.0, 0.0, 11.764]], "sites_fractional": [["Si", 0.9086, 0.0261, 0.0351], ["O", 0.7681, 0.2931, 0.0128], ["N", 0.9876, 0.0673, 0.143], ["O", 0.1334, 0.7615, 0.4038], ["N", 0.7446, 0.5522, 0.4768], ["O", 0.0016, 0.2012, 0.5259], ["O", 0.1619, 0.571, 0.744], ["Si", 0.0451, 0.5272, 0.6846], ["N", 0.5434, 0.7086, 0.1692], ["O", 0.9377, 0.7147, 0.1393], ["O", 0.6827, 0.5141, 0.0967], ["N", 0.275, 0.7671, 0.1999], ["N", 0.4901, 0.0608, 0.859], ["N", 0.7288, 0.6782, 0.6945], ["Al", 0.2148, 0.5868, 0.8874], ["O", 0.573, 0.1778, 0.0442], ["Al", 0.2972, 0.7504, 0.0437], ["Al", 0.5881, 0.8595, 0.5414], ["Si", 0.1006, 0.0893, 0.2108], ["Si", 0.6233, 0.5844, 0.1987], ["O", 0.9211, 0.8919, 0.001], ["Si", 0.5001, 0.1922, 0.9255], ["Si", 0.3525, 0.2617, 0.4371], ["Al", 0.8168, 0.8045, 0.6488], ["Si", 0.623, 0.23, 0.3148], ["Si", 0.0912, 0.2449, 0.432], ["Al", 0.8612, 0.0729, 0.7795], ["O", 0.3495, 0.0243, 0.6455], ["N", 0.9403, 0.5342, 0.7794], ["Al", 0.369, 0.9718, 0.907], ["Al", 0.3972, 0.4874, 0.9845], ["Al", 0.0682, 0.406, 0.0253], ["O", 0.9191, 0.4586, 0.0013], ["O", 0.5182, 0.9806, 0.487], ["Si", 0.9554, 0.2867, 0.624], ["Si", 0.4765, 0.0224, 0.3582], ["Al", 0.7384, 0.7076, 0.4216], ["N", 0.5129, 0.5497, 0.5384], ["O", 0.7211, 0.4737, 0.8653], ["O", 0.2922, 0.4778, 0.5456], ["Si", 0.9634, 0.567, 0.9187], ["N", 0.4394, 0.2848, 0.5516], ["Al", 0.6259, 0.464, 0.4227], ["N", 0.6487, 0.3037, 0.4338], ["Si", 0.8677, 0.7693, 0.033], ["O", 0.3625, 0.3792, 0.3433], ["Al", 0.2969, 0.5121, 0.4008], ["N", 0.22, 0.2627, 0.4923], ["O", 0.1904, 0.7555, 0.9331], ["N", 0.3621, 0.6664, 0.3848], ["Si", 0.4623, 0.3999, 0.2383], ["Al", 0.263, 0.3082, 0.857], ["O", 0.0722, 0.3855, 0.653], ["Al", 0.4426, 0.1117, 0.5596], ["Al", 0.7698, 0.4383, 0.0072], ["N", 0.5565, 0.4953, 0.2892], ["O", 0.6019, 0.0857, 0.3158], ["O", 0.5748, 0.138, 0.6441], ["O", 0.7243, 0.2044, 0.2175], ["Al", 0.2202, 0.3588, 0.6158], ["O", 0.3581, 0.8941, 0.0368], ["O", 0.4112, 0.439, 0.1214], ["Al", 0.0672, 0.4587, 0.283], ["Al", 0.0422, 0.1972, 0.8423], ["O", 0.5632, 0.9226, 0.6905], ["O", 0.4469, 0.7784, 0.5837], ["O", 0.5849, 0.2749, 0.8519], ["O", 0.0913, 0.5552, 0.971], ["Al", 0.8849, 0.6531, 0.2602], ["Al", 0.4122, 0.8873, 0.6798], ["O", 0.9471, 0.0872, 0.9112], ["O", 0.3234, 0.3714, 0.7254], ["O", 0.694, 0.8949, 0.2564], ["O", 0.0976, 0.0218, 0.6434], ["O", 0.0995, 0.1577, 0.3263], ["Si", 0.601, 0.4087, 0.8203], ["O", 0.3737, 0.2416, 0.9368], ["O", 0.8689, 0.3772, 0.5698], ["Al", 0.4325, 0.7597, 0.2654], ["O", 0.7346, 0.8358, 0.5254], ["Si", 0.671, 0.7813, 0.1825], ["N", 0.7297, 0.6689, 0.2606], ["O", 0.0864, 0.3803, 0.1633], ["Si", 0.5917, 0.0474, 0.7552], ["O", 0.1052, 0.2986, 0.9306], ["O", 0.5027, 0.478, 0.883], ["O", 0.2218, 0.0388, 0.1849], ["Si", 0.2077, 0.8523, 0.8346], ["N", 0.9264, 0.2101, 0.7387], ["Al", 0.3134, 0.9262, 0.1812], ["O", 0.3432, 0.6276, 0.9761], ["N", 0.4339, 0.9177, 0.2764], ["Al", 0.7968, 0.6022, 0.8053], ["N", 0.8689, 0.673, 0.9273], ["O", 0.9305, 0.5218, 0.3148], ["Al", 0.6604, 0.5606, 0.6143], ["O", 0.2666, 0.4442, 0.9245], ["O", 0.8824, 0.9307, 0.7231], ["N", 0.7681, 0.0573, 0.0701], ["O", 0.1276, 0.8133, 0.7342], ["N", 0.6037, 0.4137, 0.6759], ["O", 0.0405, 0.3685, 0.3987], ["O", 0.9593, 0.7934, 0.5909], ["O", 0.355, 0.8398, 0.8069], ["Al", 0.8946, 0.4838, 0.467], ["Al", 0.0137, 0.7144, 0.4793], ["N", 0.1816, 0.5576, 0.311], ["Al", 0.4279, 0.4326, 0.6214], ["Al", 0.7131, 0.0329, 0.2149], ["O", 0.7336, 0.7944, 0.0615], ["Al", 0.596, 0.2819, 0.5827], ["O", 0.1843, 0.2046, 0.7647], ["N", 0.3955, 0.1303, 0.4024], ["Si", 0.2206, 0.6951, 0.3193], ["O", 0.5759, 0.7439, 0.4295], ["O", 0.0075, 0.5727, 0.5509], ["Si", 0.465, 0.6752, 0.4869], ["Si", 0.7093, 0.1889, 0.0705], ["Al", 0.2138, 0.0636, 0.7197], ["O", 0.8931, 0.7257, 0.3919], ["N", 0.2198, 0.9932, 0.8618], ["Al", 0.0259, 0.9006, 0.6712], ["O", 0.7167, 0.0646, 0.799], ["O", 0.5181, 0.2751, 0.2384]]}, "structure_after_r2scan": {"lattice_angstrom": [[11.705, -0.306, 0.15], [-0.306, 11.544, 0.001], [0.15, 0.001, 11.947]], "sites_fractional": [["Si", 0.909, 0.0223, 0.0237], ["O", 0.7453, 0.2987, 0.0229], ["N", 0.9517, 0.0491, 0.1642], ["O", 0.1426, 0.7611, 0.4039], ["N", 0.7462, 0.5644, 0.4803], ["O", 0.9892, 0.1967, 0.5336], ["O", 0.1725, 0.5741, 0.7423], ["Si", 0.0532, 0.5337, 0.6824], ["N", 0.5562, 0.723, 0.1741], ["O", 0.9487, 0.712, 0.1398], ["O", 0.6885, 0.5294, 0.096], ["N", 0.2768, 0.7601, 0.1994], ["N", 0.4859, 0.059, 0.8516], ["N", 0.73, 0.6796, 0.7002], ["Al", 0.2232, 0.5861, 0.8853], ["O", 0.5613, 0.1611, 0.0412], ["Al", 0.2932, 0.7506, 0.0452], ["Al", 0.5864, 0.8653, 0.5397], ["Si", 0.0743, 0.0611, 0.2278], ["Si", 0.6296, 0.5968, 0.199], ["O", 0.9415, 0.8902, 0.9958], ["Si", 0.4969, 0.1879, 0.9237], ["Si", 0.347, 0.2552, 0.437], ["Al", 0.8122, 0.8103, 0.6495], ["Si", 0.6288, 0.2279, 0.3163], ["Si", 0.0832, 0.2309, 0.4366], ["Al", 0.8581, 0.0769, 0.7817], ["O", 0.3453, 0.0204, 0.6494], ["N", 0.9454, 0.5394, 0.7749], ["Al", 0.363, 0.9705, 0.9052], ["Al", 0.4031, 0.493, 0.9878], ["Al", 0.0595, 0.402, 0.0223], ["O", 0.9155, 0.4503, 0.9916], ["O", 0.5007, 0.9741, 0.4898], ["Si", 0.9513, 0.2917, 0.6259], ["Si", 0.471, 0.0243, 0.3615], ["Al", 0.7438, 0.72, 0.4224], ["N", 0.5165, 0.5504, 0.5328], ["O", 0.7232, 0.4745, 0.8627], ["O", 0.2951, 0.4719, 0.5415], ["Si", 0.9672, 0.5631, 0.9129], ["N", 0.4377, 0.2813, 0.5466], ["Al", 0.627, 0.4736, 0.4195], ["N", 0.654, 0.3146, 0.4285], ["Si", 0.8815, 0.765, 0.0349], ["O", 0.3651, 0.3722, 0.3397], ["Al", 0.2971, 0.5037, 0.3982], ["N", 0.2125, 0.2568, 0.4927], ["O", 0.1876, 0.75, 0.9375], ["N", 0.366, 0.6642, 0.3807], ["Si", 0.4698, 0.3984, 0.2361], ["Al", 0.268, 0.31, 0.856], ["O", 0.073, 0.3894, 0.6488], ["Al", 0.4363, 0.1088, 0.5565], ["Al", 0.7633, 0.4437, 0.0052], ["N", 0.5596, 0.5027, 0.2879], ["O", 0.5963, 0.0934, 0.3442], ["O", 0.572, 0.1404, 0.6381], ["O", 0.7272, 0.1881, 0.2142], ["Al", 0.2199, 0.3517, 0.6177], ["O", 0.3511, 0.9001, 0.0379], ["O", 0.4188, 0.4363, 0.1209], ["Al", 0.061, 0.4506, 0.2833], ["Al", 0.0447, 0.2037, 0.8351], ["O", 0.559, 0.9222, 0.6862], ["O", 0.4415, 0.7703, 0.5843], ["O", 0.5855, 0.2751, 0.853], ["O", 0.0941, 0.5484, 0.9636], ["Al", 0.8931, 0.6571, 0.2649], ["Al", 0.4063, 0.882, 0.6769], ["O", 0.9569, 0.0891, 0.9082], ["O", 0.3259, 0.3751, 0.7228], ["O", 0.721, 0.9174, 0.2554], ["O", 0.0992, 0.0224, 0.6472], ["O", 0.0799, 0.1252, 0.3435], ["Si", 0.6006, 0.4108, 0.8177], ["O", 0.3704, 0.2359, 0.9336], ["O", 0.8678, 0.3804, 0.5706], ["Al", 0.4357, 0.7643, 0.2609], ["O", 0.7352, 0.8442, 0.5286], ["Si", 0.6871, 0.7984, 0.189], ["N", 0.7383, 0.6809, 0.2653], ["O", 0.0699, 0.3805, 0.1587], ["Si", 0.5873, 0.0509, 0.7481], ["O", 0.1084, 0.2987, 0.9293], ["O", 0.5072, 0.4811, 0.8848], ["O", 0.1887, 0.0107, 0.1849], ["Si", 0.1976, 0.8485, 0.8388], ["N", 0.9248, 0.2189, 0.7439], ["Al", 0.3075, 0.9249, 0.1836], ["O", 0.3495, 0.6336, 0.9778], ["N", 0.4297, 0.923, 0.2724], ["Al", 0.8028, 0.6059, 0.8045], ["N", 0.8756, 0.6687, 0.9304], ["O", 0.9319, 0.5233, 0.3248], ["Al", 0.6587, 0.5656, 0.6155], ["O", 0.2756, 0.4463, 0.9226], ["O", 0.8779, 0.9322, 0.73], ["N", 0.7721, 0.0583, 0.0489], ["O", 0.1083, 0.8077, 0.7479], ["N", 0.5994, 0.4161, 0.675], ["O", 0.0375, 0.3467, 0.3857], ["O", 0.9561, 0.8012, 0.5898], ["O", 0.3437, 0.8353, 0.8037], ["Al", 0.8879, 0.4946, 0.4743], ["Al", 0.0179, 0.724, 0.4814], ["N", 0.1822, 0.5478, 0.3141], ["Al", 0.4302, 0.4315, 0.6168], ["Al", 0.7905, 0.0436, 0.2029], ["O", 0.7524, 0.8001, 0.0685], ["Al", 0.5961, 0.2856, 0.5748], ["O", 0.1859, 0.2089, 0.7593], ["N", 0.3781, 0.1206, 0.405], ["Si", 0.2248, 0.6883, 0.3207], ["O", 0.5787, 0.7515, 0.4293], ["O", 0.0131, 0.5803, 0.5523], ["Si", 0.465, 0.6745, 0.4833], ["Si", 0.6975, 0.1779, 0.0672], ["Al", 0.2148, 0.0625, 0.7241], ["O", 0.9025, 0.7373, 0.3914], ["N", 0.2152, 0.9921, 0.8634], ["Al", 0.0208, 0.9012, 0.681], ["O", 0.7127, 0.0701, 0.7903], ["O", 0.5319, 0.2768, 0.235]]}, "run_times": ["r²SCAN and HSE06 on the channel's crystal in our DFT code (4 atoms): 11 s on 16 vCPUs (Intel Xeon).", "melt, quench and vibrations of the glass with PET-MAD, 6 runs (124 atoms): 3,126 to 3,215 s each on 4 vCPUs (AMD EPYC).", "r²SCAN relaxation of the glass in our DFT code, 6 runs (124 atoms): 217 to 723 s each on 16 vCPUs (AMD EPYC).", "levels of the glass in our DFT code, once with HSE06 and twice with dielectric-dependent PBE0, 6 runs (124 atoms): 172 to 326 s each on 16 vCPUs (AMD EPYC, Intel Xeon).", "melt and quench of the insulator on the channel with PET-MAD, 10 runs (312 atoms): 786 to 1,884 s each on 16 vCPUs (AMD EPYC, Intel Xeon).", "r²SCAN relaxation of the stack in our DFT code, 10 runs (402 atoms): 315 to 1,106 s each on 16 vCPUs (AMD EPYC, Intel Xeon)."]}